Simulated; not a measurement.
{"formula": "Ba2TiTaO6", "space_group": "Immm", "property": "refractive index and optical absorption", "method": {"name": "r²SCAN+U by independent particles, moved to HSE06's gap, without excitons, local fields, phonons or spin–orbit coupling", "program": "dft", "known_error": "We have no test on magnets, and in our tests on 54 other crystals with direct gaps over 1.2 eV, it missed the refractive index measured below the gap by 3% on average."}, "notes": ["HSE06 can hold up moments and open a false gap in a compound that is really a metal, as many with one d electron or a mixed valence are.", "The onsets share the error of HSE06's gap. In our tests on seven magnetic oxides of Ti or V, HSE06's gap was 0.9 to 2.2 eV wider than the measured one.", "The remaining notes are on the crystal's structure and ground state.", "r²SCAN+U can choose the wrong magnetic order, or give one to a crystal that really has none.", "A U can give moments to a compound with one d electron that really has none, as it does the metal SrVO₃, and VO₂, whose ions really pair.", "With a U, an order of the d orbitals can distort a crystal far more than it really does."], "caution": "Some of these results are doubtful; see the notes after them.", "values": {"refractive_index_at_long_wavelengths": 2.24, "electronic_permittivity": 5.02, "refractive_index_at_589_nm": 2.5, "refractive_index_at_589_nm_by_polarisation": {"along a": 2.41, "along b": 2.54, "along c": 2.55}, "birefringence_at_long_wavelengths": 0.05, "birefringence_at_589_nm": 0.144, "abbe_number": null, "onset_of_direct_absorption_at_1_per_μm_eV": 1.9, "onset_above_band_gap_eV": 0.61, "onset_of_direct_absorption_at_10_per_μm_eV": 2.75, "direct_absorption_at_589_nm_per_μm": 3.3, "efficiency_of_an_ideal_solar_cell_0.5_μm_thick_by_direct_absorption_percent": 14.2}, "structure": {"cell": {"a": 5.701, "b": 5.788, "c": 8.22}, "sites": [["Ba", "4i", 0, 0, 0.2483], ["Ti", "2b", 0, 0.5, 0.5], ["Ta", "2d", 0.5, 0, 0.5], ["O", "4j", 0.5, 0, 0.2569], ["O", "8n", 0.2481, 0.255, 0]], "relaxed_in": "r²SCAN+U (U = 1.4 eV on Ti)", "starting_structure": "a calculated one from the Open Quantum Materials Database"}, "ground_state": {"method": "r²SCAN+U", "program": "dft", "energy_above_hull_meV_per_atom": 0, "magnetic_order": "antiferromagnetic"}, "notes_on_the_results": {"notes": ["Every transition is moved up by 0.74 eV, which makes the least direct gap 1.45 eV, as in HSE06. The band gap in HSE06 is 1.29 eV, and without phonons nothing is absorbed between the two.", "The transition across r²SCAN+U's least direct gap is forbidden or nearly so: its Kane energy 2|p|²/m is under 0.01 eV. The first transition at that point whose mean Kane energy is 1 eV or more lies 1.60 eV higher.", "Direct absorption that is under 1 per μm, but can still matter in a thick piece, begins at the least direct gap of 1.45 eV.", "Some polarisation reaches 1 per μm at 1.88 eV, and at 2.08 eV all of them do, a spread of 0.20 eV. By axis, it is first reached at 1.88 eV along a, 1.93 eV along b and 2.08 eV along c.", "Up to 8 eV, the mean ε₂, smoothed, has peaks of 1.3 at 2.2 eV, 3.2 at 3.2 eV and 5.9 at 6.7 eV.", "Light of 589 nm lies above the direct gap, so the index there is the real part of a complex one, which we haven't tested and which can change fast with the wavelength. The mean index doesn't rise from 656 nm to 486, where it is 2.48 and 2.38, so it has no Abbe number.", "Sunlight (AM1.5G) offers 36.0 mA/cm² above the band gap of 1.29 eV, of which a film 500 nm thick on a mirror, with no reflection at its front, absorbs 15.8 by direct transitions. With only the radiative loss of a perfect absorber with that gap, a film's efficiency would be 14.2%. That is as uncertain as the absorption near the edge.", "The shift exceeds the gap that it corrects, so the strength of the absorption near the edge is uncertain. Where that absorption is strong, the index is uncertain too, even at long wavelengths. In a magnet one shift for all transitions is crude, and those within an ion's own shell, which colour many such crystals, are missing.", "The remaining notes are on the crystal's structure and ground state.", "The crystal's relaxation began in space group Fm-3m with 10 atoms in the primitive cell, and didn't keep that symmetry.", "Against the structure on which the magnetic orders were first compared, the lowest one's relaxation strains the crystal by up to 1.1%."]}, "run_times": {"this_property": ["HSE06 single point with band energies (20 atoms, 24 k-points, bands at 5 k-points, spin-polarised): 80 s on 16 vCPUs (AMD EPYC).", "r²SCAN+U single point with independent-particle optics, 2 runs (20 atoms, 150 k-points, spin-polarised): 48 s (1 k-point for the optics, 66 empty bands) and 23 min (99 empty bands) on 16 vCPUs (AMD EPYC).", "Together these used 6.8 vCPU-hours."]}}